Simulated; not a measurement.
{"formula": "RuSbTe", "space_group": "P2_1", "property": "elastic stiffness", "method": {"name": "r²SCAN, from the stresses under strains of about 1% with the atoms relaxed, at 0 K", "program": "dft", "known_error": "In our tests of r²SCAN on semiconductors and insulators without moments, the bulk modulus was typically 6% from the measured one (167 crystals), and the shear modulus 4%, mostly too high (57)."}, "notes": ["The constants are the independent ones, in Voigt's notation, with x along a and y in the plane of a and b.", "The first three moduli are a polycrystal's, as Hill's means of Reuss's and Voigt's bounds, and they give the sound speeds and the Debye temperature. The hydrostatic bulk modulus is a single crystal's, in the limit of zero pressure. The minimum conductivity is Cahill's estimate of what vibrations alone would carry in the same solid fully disordered, at high temperature, and isn't the crystal's.", "An elastically stable crystal can still have unstable vibrations.", "The values leave out spin–orbit coupling."], "caution": "The crystal's structure or ground state is in some doubt; see the notes after the results.", "values": {"bulk_modulus_GPa": 116, "shear_modulus_GPa": 79.6, "young_modulus_GPa": 194, "poisson_ratio": 0.22, "elastically_stable": true, "elastic_constants_GPa": {"C11": 218, "C12": 59.8, "C13": 61.2, "C22": 266, "C23": 54.0, "C33": 222, "C44": 76.1, "C55": 66.9, "C66": 91.8, "C15": 7.7, "C25": -13.8, "C35": -20.2, "C46": -22.5}, "density_g_per_cm3": 8.67, "hydrostatic_bulk_modulus_GPa": 116, "bulk_modulus_bounds_GPa": [116, 117], "shear_modulus_bounds_GPa": [76.8, 82.4], "universal_anisotropy_index": 0.37, "bulk_over_shear_modulus": 1.46, "young_moduli_along_x_y_z_GPa": [189, 241, 193], "linear_compressibilities_along_x_y_z_per_TPa": [2.97, 2.51, 3.17], "longitudinal_sound_speed_km_per_s": 5.07, "transverse_sound_speed_km_per_s": 3.03, "mean_sound_speed_km_per_s": 3.35, "debye_temperature_K": 354, "minimum_lattice_thermal_conductivity_W_per_m_K": 0.78}, "measured": ["Measured on RuSbTe (arsenopyrite type, P21/c): density 8.87 g/cm³ (298 K, X-ray density)."], "structure": {"cell": {"a": 6.656, "b": 6.569, "c": 6.74, "beta": 114.35}, "sites": [["Ru", "2a", 0.223, 0, 0.4596], ["Ru", "2a", 0.2279, 0.5, 0.9573], ["Sb", "2a", 0.1496, 0.8532, 0.0784], ["Sb", "2a", 0.3554, 0.3592, 0.3706], ["Te", "2a", 0.1552, 0.6339, 0.5729], ["Te", "2a", 0.352, 0.1285, 0.8739]], "relaxed_in": "r²SCAN", "starting_structure": "a calculated one from the Alexandria database"}, "ground_state": {"method": "r²SCAN", "program": "dft", "energy_above_hull_meV_per_atom": 11, "magnetic_order": "none"}, "notes_on_the_results": {"notes": ["The remaining notes are on the crystal's structure and ground state.", "The crystal lies 11 meV per atom above another structure of this formula, one from our own calculations in space group P2_1/c.", "Without spin–orbit coupling, a narrow gap in r²SCAN of a compound of Sb, Te, Hg or Tl can be too wide as well as too narrow."]}, "run_times": {"this_property": ["r²SCAN relaxation in a fixed cell for the elastic constants, 8 runs (12 atoms, 192 k-points): from 40 s (5 steps) to 71 s (6 steps) on 16 vCPUs (AMD EPYC), summing to 7.2 min."]}}